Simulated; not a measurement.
{"formula": "CsSrNdBr6", "space_group": "P-31c", "property": "effective masses", "method": {"name": "r²SCAN+rVV10 without spin–orbit coupling or phonons, as the bare bands' conductivity masses, averaged over each edge's carriers at 300 K", "program": "Our DFT code and BoltzTraP2 26.3.1"}, "notes": ["A carrier's mass is the harmonic mean over directions.", "The distance to the next band is the least at one k-point, among the states within 0.1 eV of the edge.", "Real 4f levels, which are left out, can lie within the gap, and then take the place of a band edge.", "Coordinates of k are in the reciprocal axes of the conventional cell.", "The remaining notes are on the crystal's structure and ground state.", "Nd is calculated as trivalent, with its 4f electrons held in the core, so their moment and levels are left out. Its PAW file is pslibrary's, regenerated with an added f projector that was set by agreement with VASP.", "The gap in r²SCAN+rVV10 is usually too narrow, but the 4f levels that are left out, above all Pr's and Tb's, can really lie inside a wide gap, and make the real one narrower still."], "caution": "Some of these results are doubtful; see the notes after them.", "structure": {"cell": {"a": 7.809, "c": 14.456}, "sites": [["Cs", "2b", 0, 0, 0], ["Sr", "2c", "1/3", "2/3", 0.25], ["Nd", "2d", "2/3", "1/3", 0.25], ["Br", "12i", 0.0132, 0.3928, 0.6318]], "relaxed_in": "r²SCAN+rVV10", "starting_structure": "a calculated one from the Alexandria database"}, "values": {"electron_mass_mₑ": 11, "electron_masses_by_direction_mₑ": {"in the ab plane": 9.7, "along c": 13}, "electron_density_of_states_mass_mₑ": 14, "effective_density_of_conduction_states_at_300_K_per_cm3": 1.3e+21, "conduction_bottom_at": "near k = (0.24, 0.24, 0.22)", "distance_to_the_next_conduction_band_eV": 0.0, "hole_mass_mₑ": 4.7, "hole_masses_by_direction_mₑ": {"in the ab plane": 11, "along c": 2.2}, "hole_density_of_states_mass_mₑ": 11, "effective_density_of_valence_states_at_300_K_per_cm3": 9.7e+20, "valence_top_at": "near k = (0.3, 0, 0)", "distance_to_the_next_valence_band_eV": 0.0}, "ground_state": {"method": "r²SCAN+rVV10", "program": "our DFT code", "energy_above_hull_meV_per_atom": 69, "magnetic_order_without_4f_moments": "none"}, "notes_on_the_results": {"on_the_method": {"known_error": "We have no test on bands as narrow as its electrons' and holes', whose masses depend strongly on the functional, and whose real carriers often hop as small polarons."}}, "run_times": {"this_property": ["Our DFT code, r²SCAN+rVV10 single point with band energies, 5 runs (18 atoms, 18 k-points): from 8 s (bands at 12 k-points) to 53 s (bands at 254 k-points) on 16 vCPUs, summing to 2.3 min.", "Our DFT code, r²SCAN+rVV10 single point with band energies, 2 runs (18 atoms, 18 k-points): 26 s (bands at 2 k-points) and 35 s (bands at 3 k-points) on 4 vCPUs (Intel Xeon).", "BoltzTraP2, band interpolation and Boltzmann transport (18 atoms, 21 bands, 329 irreducible k-points): 6 s on 4 vCPUs (AMD EPYC).", "Together these used 41 vCPU-minutes."]}}